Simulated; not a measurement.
{"formula": "C28H28Br2N2O12", "space_group": "P-1", "property": "spin–orbit splittings at the band edges", "method": {"name": "r²SCAN with spin–orbit coupling", "program": "dft", "known_error": "In our tests on 11 semiconductors with no atom heavier than tellurium, r²SCAN's split-off energies were typically 5% under the measured ones (in Carrier and Wei, arXiv:cond-mat/0403409), while its gaps are usually too narrow, and its spin splittings have had only one test against measurement (Sakano et al., arXiv:1205.3005)."}, "notes": ["The bands, and so the gap, were made self-consistent with spin–orbit coupling, with no atom moved.", "The crystal has an inversion, which with time reversal keeps every level twofold, so no band's spins are split.", "Coordinates of k are in the reciprocal axes of the conventional cell.", "The remaining notes are on the crystal's structure and ground state.", "In a crystal of molecules, the gap in r²SCAN+rVV10 was typically 35 to 45% narrower than by G₀W₀ in our tests."], "structure": {"cell": {"a": 6.655, "b": 8.31, "c": 13.493, "alpha": 73.98, "beta": 85.97, "gamma": 76.23}, "sites": [["C", "2i", -0.027, 0.3319, 0.1988], ["C", "2i", 0.0491, 0.7051, 0.696], ["C", "2i", 0.048, 0.4462, 0.9719], ["C", "2i", 0.0739, 0.4963, 0.8607], ["C", "2i", 0.1464, 0.3676, 0.8096], ["C", "2i", 0.1652, 0.4117, 0.7038], ["C", "2i", 0.2296, 0.7794, 0.3797], ["C", "2i", 0.2904, 0.8103, 0.193], ["C", "2i", 0.2982, 0.6998, 0.292], ["C", "2i", 0.3181, 0.8746, 0.0028], ["C", "2i", 0.3356, 0.7488, 0.1062], ["C", "2i", 0.3593, 0.5228, 0.3025], ["C", "2i", 0.3958, 0.5717, 0.1194], ["C", "2i", 0.4106, 0.4589, 0.217], ["H", "2i", -0.0184, 0.1657, 0.3545], ["H", "2i", 0.0253, 0.2269, 0.1635], ["H", "2i", 0.1103, 0.3108, 0.0084], ["H", "2i", 0.1287, 0.6131, 0.57], ["H", "2i", 0.0964, 0.1138, 0.5432], ["H", "2i", 0.1872, 0.2335, 0.8527], ["H", "2i", 0.2168, 0.3177, 0.6603], ["H", "2i", 0.2453, 0.9479, 0.1832], ["H", "2i", 0.2472, 0.9762, 0.4965], ["H", "2i", 0.316, -0.0161, 0.678], ["H", "2i", 0.3699, 0.8886, 0.8568], ["H", "2i", 0.4285, 0.5199, 0.0536], ["H", "2i", 0.46, 0.3215, 0.227], ["H", "2i", 0.5123, 0.0252, 0.7066], ["O", "2i", 0.1093, 0.7114, 0.4455], ["O", "2i", 0.21, 0.0119, 0.56], ["O", "2i", 0.2556, 0.029, 0.9909], ["O", "2i", 0.2882, 0.9133, 0.3778], ["O", "2i", 0.3764, 0.8016, 0.9264], ["O", "2i", 0.3841, -0.0061, 0.7378], ["N", "2i", 0.1166, 0.5774, 0.6502], ["Br", "2i", 0.3853, 0.3561, 0.4321]], "relaxed_in": "r²SCAN+rVV10", "starting_structure": "a measured one from the Crystallography Open Database"}, "values": {"r²SCAN_gap_without_the_coupling_eV": 2.35, "r²SCAN_gap_with_the_coupling_eV": 2.34, "valence_top_at": "zone-boundary point k = (0, 0.5, 0)", "conduction_bottom_at": "zone-boundary point k = (0.5, 0.5, 0)", "valence_spin_splitting_meV": 0, "valence_spin_splitting_coefficient_α_eV_Å": 0, "conduction_spin_splitting_meV": 0, "conduction_spin_splitting_coefficient_α_eV_Å": 0}, "ground_state": {"method": "r²SCAN+rVV10", "program": "dft", "energy_above_hull_meV_per_atom": 202, "magnetic_order": "none"}, "notes_on_the_results": {"notes": ["Without the coupling, neither edge is a threefold level that lies clear of the other bands, so no split-off energy is given.", "The remaining notes are on the crystal's structure and ground state.", "Its volume ends 8% smaller than in the measured structure from which it began. The calculation leaves out thermal and zero-point expansion."]}, "run_times": {"this_property": ["r²SCAN single point, 2 runs (72 atoms): 23 s (18 k-points) and 39 s (64 k-points) on 16 vCPUs (Intel Xeon).", "r²SCAN single point with band energies, 3 runs (72 atoms, 18 k-points): from 8 s (bands at 15 k-points) to 64 s (bands at 93 k-points) on 16 vCPUs, summing to 1.9 min.", "r²SCAN+SOC single point with band energies (72 atoms, 18 k-points, with a search for the band edges over many further k-points): 1.7 min on 16 vCPUs (Intel Xeon).", "Together these used 74 vCPU-minutes."]}}